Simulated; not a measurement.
{"formula": "Ti2NbMn3", "space_group": "P4/mmm", "property": "magnetic moments under pressure", "method": {"name": "r²SCAN, from cells of slightly less and more volume with the shape and atoms relaxed, at 0 K", "program": "dft", "known_error": "In our tests of r²SCAN on three strongly magnetic metals, the net moment's fall with pressure was within 12% of the measured one in two of them, but three times too small in YFe₂, and in 29 crystals whose d ln m/d ln V was 1 or more, another meta-GGA found no magnetic order in half, and typically differed by a factor of two in the rest."}, "notes": ["The remaining notes are on the crystal's structure and ground state.", "r²SCAN can give a metal moments that are too large, or that the real one lacks, and can choose the wrong order."], "caution": "The crystal's structure or ground state is in some doubt; see the notes after the results.", "values": {"log_moment_slope_with_log_volume": 2.54, "hydrostatic_bulk_modulus_GPa": 138}, "structure": {"cell": {"a": 3.031, "c": 9.113}, "sites": [["Ti", "2g", 0, 0, 0.3244], ["Nb", "1a", 0, 0, 0], ["Mn", "1d", 0.5, 0.5, 0.5], ["Mn", "2h", 0.5, 0.5, 0.1676]], "relaxed_in": "r²SCAN", "starting_structure": "a calculated one from the Alexandria database"}, "ground_state": {"method": "r²SCAN", "program": "dft", "energy_above_hull_meV_per_atom": 30, "magnetic_order": "ferrimagnetic", "kind_of_order_is_decided_in_this_method": false}, "notes_on_the_results": {"notes": ["With 2% less and more volume (steps of 0.02 in ln V), and the shape and atoms relaxed, in the same magnetic order, the pressure changes by +2.70 and −2.81 GPa, which is a bulk modulus of 138 GPa. Each 1% of volume changes a by 0.32% and c by 0.37%.", "The integral of the spin density's size, which is 0.99 μB per atom, changes by −5.08% when squeezed and by +5.10% when stretched, so d ln m/d ln V is 2.54. The net moment changes by −0.125 and +0.057 μB per formula unit.", "The remaining notes are on the crystal's structure and ground state.", "The magnetic order is undecided, since the lowest states are too close to rank with confidence."]}, "run_times": {"this_property": ["r²SCAN relaxation in a fixed cell, 7 runs (6 atoms, 1,024 k-points, spin-polarised): from 13 s (2 steps) to 24 s (4 steps) on 16 vCPUs (AMD EPYC), summing to 1.9 min."]}}